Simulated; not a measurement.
{"film": "amorphous In–Zn oxide (In:Zn = 5:1)", "defect": "an added H₂ molecule", "series": "H₂ molecules in amorphous In–Zn oxide (In:Zn = 5:1), from site to site", "method": "Plane-wave PAW DFT in our DFT code, at the one k-point (¼, ¼, ¼) and at the film's own fixed lattice. r²SCAN found the structures, with the middle of a smooth cutoff at 330 eV in the searches and then at 540 eV. HSE06, DD-PBE0 and HISS are single points at those structures, at 510 eV. DD-PBE0 has 1/ε∞ = 0.244 of exact exchange, by the film's calculated ε∞, and HISS is a double range-separated hybrid. An even number of electrons was relaxed without spin, and then tested for a lower magnetic state in r²SCAN, but in the hybrids only at saddles with a narrow gap. \"HSE06, relaxed\" is no single point, but has each structure converged again in HSE06. At each charge DFT relaxed starting structures about the site, and for a full shell that stayed there a learned potential proposed more. The lowest form at the site was taken, which needn't be the lowest in the cell. Where hops were searched, it then settled, step by step, into any lower minimum that it reaches with its electrons kept, either over less than 0.2 eV or, if that minimum is no hop away, by a way no higher than its lowest hop. Values are for the settled form unless they say otherwise. Only intact H₂ was searched, and a split pair may lie lower. Its turning is treated as a harmonic vibration, which is crude in a wide void. A formation energy has the Fermi level at the conduction edge, counts O from ½O₂ and H from ½H₂ at rest, and has Kumagai and Oba's correction for a charge's images. A level (q/q′) is the Fermi level at which those charges tie. Levels are counted from the same method's conduction edge in the perfect cell, with its atoms at rest, so a negative one is in the gap and a positive one in the band. That edge is at Γ, from a 2×2×2 mesh. Electrons that spread over more than a quarter of the atoms are the band's, and give no value. Atoms' shares and charges, lengths and harmonic wavenumbers are r²SCAN's. A free energy adds the ideal gas and three modes for each atom that comes or goes, and no other change in the film's vibrations or edges. To see whether the glass itself had relaxed, each full shell's form was undone, with any missing O put back in the best of up to 25 holes. A form one hop away wasn't, and may include such a gain. It's the end of one of the lowest few hops, and others may end lower. In, Ga and Zn count as bonded to O within 2.65, 2.35 and 2.5 Å, and to H within 2.45, 2.2 and 2.25. A bond to O is broken or made if it passes that by 0.15 Å on both sides. Coordinates are in Å from the O, the vacant site, the H or the middle of two H.", "film's_making": "The film is modelled by 7 cubic, periodic and stoichiometric cells of 174 atoms, with no surface and no hydrogen of their own. A learned potential cooled each from a melt, at 30 K/ps from 1,900 to 700 K, at no pressure. Most compositions were cooled more slowly, but those like this one then tend to crystallise. 1 more of this film's cells was dropped for beginning to crystallise. r²SCAN relaxed the cells to zero pressure, though a cube keeps a shear stress of about 1 GPa, and aged them: it put a vacancy (neutral, and +2) or a proton at each O, or a hydride beside each metal atom, relaxed, undid that and relaxed again, and kept any form that was over 0.04 eV lower with no O–O or metal–metal bond. A wider search can still find lower ones. A sputtered or ALD film isn't made so, and its structure may differ.", "known_errors": "At 34 sites r²SCAN's search was repeated with twice the effort and another seed. Of their 60 forms, 49 kept their energy within 0.05 eV. Seven came out lower, by up to 0.4 eV (about 30% of r²SCAN's gap), and four higher, by up to 0.75. Forms in five compositions were relaxed again in cells eight times as large, in r²SCAN at the lower cutoff and with no new search. Some bare vacancies then gave their electrons to the band, and fell by 0.4 to 1.5 eV (30% of r²SCAN's gap or more), so the small cell can hold forms that a film wouldn't. They were all three neutral ones whose filled level lay within 0.3 eV of the conduction edge, three of 13 from there to 0.7, and seven of nine at +1 within 0.6, but none of 13 deeper forms. With electrons kept at the defect, 39 levels moved by 0.05 eV (root mean square; 4% of that gap), and 81 formation energies by 0.06, but 20 others, in which more than five atoms move over 0.5 Å, by 0.18 (15%). At the same structures, 16 r²SCAN levels differed in VASP by 0.04 eV, and 40 formation energies by 0.07 (root mean squares; 3 and 5% of the gap). From each method's conduction edge, 29 levels lay on average 0.57 eV higher in r²SCAN than in the RPA with G₀W₀'s edge, and 0.40 higher in HSE06 (19 and 14% of G₀W₀'s gap). DD-PBE0's and HISS's differed from the RPA's by 2 and 5% of it (root mean squares), though their gaps are 17% wider.", "lab_check": "We found no measured energy of H₂ in such a film, so that is unchecked. In crystalline ZnO, r²SCAN's harmonic H–H stretch was 1.4% under the one that measured lines imply.", "cell": {"atoms": "In60 Zn12 O102", "side_Å": 13.24, "film's_density_g/cm³": 6.63}, "site": "cell 5, site 156, an O that was chosen beside its cell's widest void", "cell's_gap_eV": {"r²SCAN": 0.74, "HSE06": 1.79, "DD-PBE0": 2.41, "HISS": 2.68, "HSE06, relaxed": 1.85}, "charges": [{"charge": "0", "starting_structures": "33, of which 3 went to another place or bonding", "hydrogen_is": "H₂", "hydrogen": [{"nearest_O_Å": 2.232, "other_H_Å": 0.749, "Bader_charge_e": 0.01}, {"nearest_O_Å": 2.239, "other_H_Å": 0.749, "Bader_charge_e": -0.04}], "from_the_chosen_site_Å": 2.4, "film's_change": {"furthest_move": "O by 0.15 Å"}, "atoms_within_3.5_Å_xyz": "H -0.09 0.10 0.35; H 0.09 -0.10 -0.35; O -1.96 0.94 1.25; O 0.25 -1.07 -2.36; O 2.47 0.45 -1.16; O 0.20 2.80 -0.25; O 1.43 -1.27 2.07; In 2.66 0.35 1.04; O 1.12 1.32 2.32; In -2.08 2.00 -0.47; In 2.05 -1.61 -1.37; In -1.13 -2.37 -1.55; O -2.64 -1.64 -0.33; O 0.77 -3.03 -0.52; In -2.39 -1.14 1.74; Zn 0.22 -0.22 3.23; O -2.08 1.03 -2.35", "H's_wavenumbers_cm⁻¹": [4260, 639, 518, 414, 378, 332], "formation_energy_eV": {"r²SCAN": 0.19, "HSE06": 0.3, "DD-PBE0": 0.29, "HISS": 0.23, "HSE06, relaxed": 0.3}, "a_lower_form_one_hop_away": {"hop": "from H₂ to one H on metal and a hydroxyl", "barrier_in_r²SCAN_eV": 0.73, "formation_energy_eV": {"r²SCAN": 0.0, "HSE06": 0.05, "DD-PBE0": 0.04, "HISS": 0.06, "HSE06, relaxed": 0.07}}, "to_add_for_a_free_energy_eV": {"for its H, against 0.05 bar of H₂": {"100 °C": 0.61, "250 °C": 0.82, "400 °C": 1.03}}}], "note_on_the_runs": "A run of rough relaxations has up to four, with the time of all and the steps of the longest.", "run_times": ["rough r²SCAN relaxations of a search, in our DFT code, 11 runs (174 to 176 atoms): 68 to 516 s each on 8 vCPUs (AMD EPYC, Intel Xeon).", "relaxations with a learned potential, and not DFT (176 atoms): 11 s on one shared H100.", "r²SCAN relaxation and single point, in our DFT code, 2 runs (174 to 176 atoms): 181 to 247 s each on 8 vCPUs (AMD EPYC).", "single points in HSE06, DD-PBE0, HISS, with the search for lower states, in our DFT code, 2 runs (174 to 176 atoms): 38 to 54 s each on one H200.", "HSE06 relaxation and single point, in our DFT code, 2 runs (174 to 176 atoms): 20 to 23 s each on one H200.", "r²SCAN force constants by finite differences, in our DFT code (176 atoms): 573 s on 8 vCPUs (AMD EPYC).", "the molecule H₂ in each method, in our DFT code (2 atoms): 63 s on one H200.", "single points in r²SCAN, HSE06, DD-PBE0, HISS, with the search for lower states, in our DFT code (174 atoms): 153 s on one H200.", "single points in HSE06, with the search for lower states, in our DFT code (174 atoms): 43 s on one H200."]}